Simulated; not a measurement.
{"property": "how strain changes a hop's barrier", "host": "zinc-blende InP", "formula": "InP", "defect": "Si on a site of In paired with a vacancy of In", "symbol": "Si_In–v_In", "method": "Plane-wave PAW DFT, in a supercell of 256 sites with one k-point away from Γ, Gaussian smearing of 0.01 eV and no symmetry, at 0 K and without vibrations, dispersion or spin–orbit coupling. The starts are the lowest form and the highest saddle of the lowest path for long-range travel that a search with elastic bands had found in r²SCAN, without strain and with an older build. That path keeps the vacancy within 5.8 Å of the guest. r²SCAN relaxed the atoms to 0.005 eV/Å without strain, and to 0.01 at each strain of the series. The saddle, to twice those forces, came from a minimum-mode search that tested its curvature and order once but not its ends, and was mostly followed by relaxations across that mode and our own Newton steps along it. HSE06 and PBEsol each moved the atoms again, without strain. Each method has its own lattice and elastic constants, and its cutoff's middle is 450 eV in r²SCAN, 390 eV in HSE06 and 390 eV in PBEsol. Each relaxed cell was searched for lower electronic states. A strained one starts from the unstrained structure and magnetic order, so another form may come lower under strain. Dipoles come from the stress less the perfect supercell's, averaged over the defect's own symmetry. Charged formation energies have Kumagai and Oba's correction, with r²SCAN's static permittivity and its slope in the strain. Their dipoles take the band edge's own slope, in place of the program's estimated offset. A barrier is a plain difference of energies.", "known_error": "This kind missed its check against measurements. The main methods missed five measured migration volumes, all small, by 93% of their mean size on average. Only one was in a host with a gap, germanium, where r²SCAN has the right sign but over twice the size. No saddle's anisotropy was checked. A migration volume can depend on the supercell's size, mostly in oxides and Ge. In r²SCAN a larger supercell changed 13 of 77 migration volumes by over 10% and 0.5 Å³, with a median of 19% among those. Ten of them were among the 32 in oxides, and two among the five in Ge.", "definitions": "Strain and stress are positive in tension. The conventional cell's a lies along x and its b in the plane of x and y, and tensors are listed as xx, yy, zz, yz, xz and xy. The elastic dipole is minus the formation energy's slope in the strain, with the atoms' chemical potentials fixed. The relaxation volume is that energy's slope in the pressure, where 1 Å³ is 6.24 meV/GPa. It's the crystal's change of volume at a fixed number of sites. An atom's listed neighbours are only its nearest, and may leave out bonds that are over about a tenth longer. So these volumes and the series leave out the new site that a vacancy's atom may take elsewhere, which its formation volume and enthalpy would include. A charged defect's values depend on where its electrons go, and have the Fermi level tied to the valence band's top unless they name the conduction band. Where a strain splits either edge, dipoles and slopes take its mean. The barrier is the saddle's energy over the lowest form's, which needn't lie beside it, and leaves out the defect's formation. The migration dipole is the saddle's less the mean over the lowest form's orientations, and a positive migration volume means that pressure raises the barrier. Under biaxial strain the crystal is a film on the named plane with a free face, and under uniaxial stress a bar along the named direction with free sides, both by linear elasticity. Slopes are for the printed orientation under each equivalent plane or direction. The series takes at each sign the one that lowers the energy most, as if the defect could turn, and does so for the form and the saddle separately, so it gives the easiest copy of this hop, which needn't be enough for long-range travel. The barrier's slopes hold only while a strain splits the lowest form's orientations by less than kT.", "notes": ["This charge needn't be the stable one at a given Fermi level."], "host_crystal": {"space_group": "F-43m", "a_b_c_Å": {"r²SCAN": [5.907, 5.907, 5.907], "HSE06": [5.902, 5.902, 5.902], "PBEsol": [5.878, 5.878, 5.878]}, "volume_per_atom_Å3": {"r²SCAN": 25.76, "HSE06": 25.7, "PBEsol": 25.39}, "bulk_modulus_GPa": {"r²SCAN": 68, "HSE06": 69, "PBEsol": 67}, "elastic_constants_in_r²SCAN_GPa": {"C11": 98, "C12": 53, "C44": 46}, "band_gap_eV": {"r²SCAN": 1.03, "HSE06": 1.36, "PBEsol": 0.57}, "gap_under_pressure_meV_per_GPa": {"r²SCAN": 85.5, "HSE06": 88.5, "PBEsol": 80.2}}, "lowest_form": {"charge": -2, "net_spin_μB": 0, "structure_in_r²SCAN": {"point_group_within_0.04_Å": "m", "in_words": "One Si has 4 P at 2.24 to 2.33 Å, and lies on a site of In, which in the perfect crystal has 4 neighbours at a mean 2.56 Å. A site of In, which in the perfect crystal has 4 neighbours at a mean 2.56 Å, is empty, with 3 P at 2.22 to 2.24 Å and 1 P at 2.49 Å from its middle. The host's other largest moves are P by 0.34 Å, P by 0.34 Å, P by 0.33 Å and P by 0.31 Å.", "nearest_atoms_Å": ["Si -1.47 -1.47 -0.04", "P 0.20 2.79 1.30", "P 2.78 0.20 1.30", "P -0.09 -0.09 -1.13", "P 2.77 2.77 -1.25", "P -2.85 -2.85 -1.30", "P -2.79 -0.15 1.36", "P -0.15 -2.79 1.36"]}, "Bader_charges_and_volumes_in_r²SCAN": "Si +1.90 e and 10.7 Å³; the perfect host's In +0.98 e and 21.6 Å³; the perfect host's P -0.98 e and 30.0 Å³", "elastic_dipole_eV": {"r²SCAN": [-15.3, -15.3, -17.3, 0.1, 0.1, 1.3], "HSE06": [-15.1, -15.1, -17.2, 0.1, 0.1, 1.4], "PBEsol": [-17.2, -17.2, -19.1, 0.1, 0.1, 1.4]}, "relaxation_volume_Å3": {"r²SCAN": -37.4, "HSE06": -36.6, "PBEsol": -42.8}, "relaxation_volume_with_the_Fermi_level_at_the_conduction_band_Å3": {"r²SCAN": -64.8, "HSE06": -65.0, "PBEsol": -68.6}}, "saddle": {"charge": -2, "net_spin_μB": 0, "structure_in_r²SCAN": {"point_group_within_0.04_Å": "m", "in_words": "One Si lies between the sites, with 1 P at 2.19 Å and 2 P at 2.62 Å. A site of In, which in the perfect crystal has 4 neighbours at a mean 2.56 Å, is empty, with 3 P at 2.24 to 2.31 Å and 1 P at 3.01 Å from its middle. A site of In, which in the perfect crystal has 4 neighbours at a mean 2.56 Å, is empty, with 4 P at 2.21 to 2.32 Å from its middle. The host's other largest moves are P by 0.51 Å, P by 0.41 Å, P by 0.41 Å and P by 0.41 Å.", "nearest_atoms_Å": ["Si -0.04 -0.04 0.39", "P 0.37 0.37 -1.73", "P -2.73 -2.73 -1.51", "P 2.81 2.81 -1.49", "P -2.53 0.04 1.20", "P 0.04 -2.53 1.20", "P -0.01 2.57 1.21", "P 2.57 0.00 1.21"]}, "Bader_charges_and_volumes_in_r²SCAN": "Si +1.24 e and 14.9 Å³", "elastic_dipole_eV": {"r²SCAN": [-20.1, -20.1, -11.3, 0.0, 0.0, -0.3], "HSE06": [-20.8, -20.8, -11.4, -0.1, -0.1, -0.1], "PBEsol": [-21.9, -21.9, -13.6, -0.2, -0.2, -0.5]}, "relaxation_volume_Å3": {"r²SCAN": -40.2, "HSE06": -40.8, "PBEsol": -46.0}, "relaxation_volume_with_the_Fermi_level_at_the_conduction_band_Å3": {"r²SCAN": -67.6, "HSE06": -69.2, "PBEsol": -71.7}}, "hop": {"largest_moves_between_its_ends": "Si by (3.0, 3.0, 0.0) Å", "barrier_eV": {"r²SCAN": 2.95, "HSE06": 3.09, "PBEsol": 2.61}, "migration_dipole_eV": {"r²SCAN": [-4.1, -4.1, 4.7, 0.0, 0.0, -0.3], "HSE06": [-5.0, -5.0, 4.5, -0.1, -0.1, -0.1], "PBEsol": [-4.1, -4.1, 4.2, -0.2, -0.2, -0.5]}, "migration_volume_Å3": {"r²SCAN": -2.8, "HSE06": -4.2, "PBEsol": -3.1}, "slopes_of_the_barrier": {"meV_per_%_of_biaxial_strain": {"(0 0 1)": {"r²SCAN": 134, "HSE06": 147, "PBEsol": 129}, "(0 1 0), (1 0 0)": {"r²SCAN": -51, "HSE06": -48, "PBEsol": -47}}, "meV_per_%_of_strain_under_uniaxial_stress": {"[1 1 0]": {"r²SCAN": 70, "HSE06": 74, "PBEsol": 69}, "[1 -1 0]": {"r²SCAN": 63, "HSE06": 71, "PBEsol": 59}, "[1 0 -1], [0 1 1], [0 1 -1], [1 0 1]": {"r²SCAN": -25, "HSE06": -24, "PBEsol": -23}}}, "classical_rates_with_an_assumed_prefactor_of_1e13_per_s": {"at_400_°C": {"log10_of_hops_per_s": {"r²SCAN": -9.1, "HSE06": -10.1, "PBEsol": -6.6}, "factor_at_1_GPa_of_pressure": {"r²SCAN": 1.4, "HSE06": 1.6, "PBEsol": 1.4}, "range_of_the_methods_in_decades": 3.6}}}, "agreement_of_the_methods": "Each of the defect's volumes and slopes has 3 methods. Of the 10 that aren't close to zero, they agree on every sign, and their range is a median 10% of the largest size.", "series_in_r²SCAN": {"hydrostatic_pressure": {"volume_change_%": [-1.5, 0.0, 1.5], "pressure_GPa": [1.06, 0.0, -0.99], "lowest_form": {"mean_distance_from_Si_to_its_4_nearest_P_Å": [2.296, 2.306, 2.316], "mean_distance_from_an_empty_site_of_In_to_its_neighbours_Å": [2.251, 2.295, 2.339]}, "saddle": {"mean_distance_from_Si_to_its_1_nearest_P_Å": [2.188, 2.193, 2.198], "mean_distance_from_an_empty_site_of_In_to_its_neighbours_Å": [2.343, 2.373, 2.403]}, "barrier_eV": [2.931, 2.952, 2.967]}, "biaxial_strain_on_(0 0 1)_unless_another_is_named": {"strain_%": [-2.0, -1.0, 0.0, 1.0, 2.0], "stress_GPa": [-1.98, -0.96, 0.0, 0.9, 1.75], "volume_change_per_unit_strain": 0.91, "lowest_form": {"plane": ["(0 1 0)", "(0 1 0)", null, "(0 0 1)", "(0 0 1)"], "mean_distance_from_Si_to_its_4_nearest_P_Å": [2.293, 2.299, 2.306, 2.31, 2.315], "mean_distance_from_an_empty_site_of_In_to_its_neighbours_Å": [2.249, 2.272, 2.295, 2.326, 2.358]}, "saddle": {"plane": ["(0 0 1)", "(0 0 1)", null, "(0 1 0)", "(0 1 0)"], "mean_distance_from_Si_to_its_1_nearest_P_Å": [2.204, 2.199, 2.193, 2.198, 2.201], "mean_distance_from_an_empty_site_of_In_to_its_neighbours_Å": [2.333, 2.353, 2.373, 2.393, 2.413]}, "barrier_eV": [2.705, 2.83, 2.952, 2.903, 2.822]}, "uniaxial_stress_along_[1 1 0]_unless_another_is_named": {"strain_%": [-1.0, 0.0, 1.0], "stress_GPa": [-0.94, 0.0, 0.91], "volume_change_per_unit_strain": 0.45, "lowest_form": {"direction": ["[1 0 -1]", null, "[1 1 0]"], "mean_distance_from_Si_to_its_4_nearest_P_Å": [2.303, 2.306, 2.307], "mean_distance_from_an_empty_site_of_In_to_its_neighbours_Å": [2.284, 2.295, 2.311]}, "saddle": {"direction": ["[1 1 0]", null, "[1 0 -1]"], "mean_distance_from_Si_to_its_1_nearest_P_Å": [2.195, 2.193, 2.198], "mean_distance_from_an_empty_site_of_In_to_its_neighbours_Å": [2.359, 2.373, 2.381]}, "barrier_eV": [2.888, 2.952, 2.946]}}, "run_times": ["r²SCAN relaxation and search for lower states of the perfect supercell, in the DFT code (256 atoms): 167 s on 32 vCPUs (AMD EPYC).", "r²SCAN relaxation and search for lower states, in the DFT code (255 atoms): 349 s on 32 vCPUs (AMD EPYC).", "r²SCAN relaxations and searches for lower states under strain of the perfect supercell, in the DFT code, 5 runs (256 atoms): 262 to 529 s each on 32 vCPUs (AMD EPYC).", "r²SCAN relaxations and searches for lower states under strain, in the DFT code (255 atoms): 1,916 s on 32 vCPUs (AMD EPYC).", "r²SCAN saddle search and search for lower states, in the DFT code (255 atoms): 1,285 s on 32 vCPUs (AMD EPYC).", "r²SCAN saddle searches and searches for lower states under strain, in the DFT code (255 atoms): 5,421 s on 32 vCPUs (AMD EPYC).", "HSE06 relaxation and search for lower states of the perfect supercell, in the DFT code (256 atoms): 72 s on one H200.", "HSE06 relaxation and search for lower states, in the DFT code (255 atoms): 66 s on one H200.", "HSE06 saddle search and search for lower states, in the DFT code (255 atoms): 87 s on one H200.", "PBEsol relaxation and search for lower states of the perfect supercell, in the DFT code (256 atoms): 129 s on 32 vCPUs (AMD EPYC).", "PBEsol relaxation and search for lower states, in the DFT code (255 atoms): 172 s on 32 vCPUs (Intel Xeon).", "PBEsol saddle search and search for lower states, in the DFT code (255 atoms): 446 s on 32 vCPUs (AMD EPYC)."]}